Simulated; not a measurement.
{"formula": "Ca3IrN3", "space_group": "P6_3/m", "property": "plasma frequency and Fermi velocity", "method": {"name": "r²SCAN", "program": "The DFT code and BoltzTraP2 26.3.1", "known_error": "In our tests on 28 metals, its plasma frequencies missed the measured ones by 13% in the median and were mostly too high, most of all in the magnets Fe and FeSn, at 1.7 and 2.6 times the measured."}, "notes": ["BoltzTraP2 interpolated the bands from 290 irreducible k-points. The sums over the Fermi surface are at 300 K, without spin–orbit coupling. The plasma frequency is Drude's, unscreened. All electrons are taken to have one mean free path λ, which isn't calculated. Correlations that make electrons heavier are left out."], "caution": "The crystal's structure or ground state is in some doubt; see the notes after the results.", "values": {"plasma_frequency_eV": 1.58, "rms_fermi_velocity_1e5_m_per_s": 1.85, "resistivity_times_mean_free_path_1e-16_ohm_m2": 37.3, "lowest_plasma_frequency_eV": 1.13, "highest_plasma_frequency_eV": 2.24, "resistivity_times_mean_free_path_along_best_axis_1e-16_ohm_m2": 18.9, "resistivity_times_mean_free_path_along_worst_axis_1e-16_ohm_m2": 72.2}, "structure": {"cell": {"a": 7.312, "c": 4.932}, "sites": [["Ca", "6h", 0.362, 0.0991, 0.25], ["Ir", "2c", "1/3", "2/3", 0.25], ["N", "6h", 0.101, 0.7154, 0.25]], "relaxed_in": "r²SCAN", "starting_structure": "a guess, made by putting other elements into another crystal's structure, and relaxing or resizing it with learned potentials"}, "ground_state": {"method": "r²SCAN", "program": "dft", "energy_above_hull_meV_per_atom": 48, "magnetic_order": "none"}, "notes_on_the_results": {"notes": ["The plasma frequency is 1.13 eV in the ab plane and 2.24 along c, with a root mean square of 1.58. On their own k-mesh, these sums have 0.46 states per eV and atom at the Fermi level.", "The resistivity times λ is 72.2 × 10⁻¹⁶ Ω m² in the ab plane and 18.9 along c, with a harmonic mean of 37.3.", "The remaining notes are on the crystal's structure and ground state.", "The crystal lies 48 meV per atom above another structure of this formula, one from OQMD in space group Cmcm."]}, "run_times": {"this_property": ["r²SCAN single point with band energies, 5 runs (14 atoms, 288 k-points): from 8 s (bands at 54 k-points) to 15 s (bands at 320 k-points) on 16 vCPUs, summing to 61 s.", "BoltzTraP2, band interpolation and Boltzmann transport, 3 runs (14 atoms): from 3 s (7 bands, 290 irreducible k-points) to 4 s (7 bands, 105 irreducible k-points) on 4 vCPUs (AMD EPYC), summing to 11 s.", "Together these used 17 vCPU-minutes."]}}